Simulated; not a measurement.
{"formula": "V5Ru6Zn", "space_group": "Immm", "property": "electric field gradients and quadrupole couplings", "method": {"name": "r²SCAN", "program": "dft", "known_error": "In our tests on 74 crystals, none a known magnet or with a U, 83 quadrupole couplings lay typically 10% from the measured ones, but small ones can be far off, and in four salts with nearly degenerate d orbitals Fe's Mössbauer splittings were mostly 1.6 to 3 times too large."}, "notes": ["The gradients are those of the magnetic state, whose order, uneven filling of the orbitals or slight distortion can give a site a gradient or an asymmetry that the structure's symmetry forbids. An NQR line leaves out the hyperfine field of that order, which would split it.", "The remaining notes are on the crystal's structure and ground state.", "r²SCAN can give a metal moments that are too large, or that the real one lacks, and can choose the wrong order."], "caution": "Some of these results are doubtful; see the notes after them.", "values": {"sites": null}, "structure": {"cell": {"a": 4.231, "b": 5.969, "c": 12.661}, "sites": [["V", "2a", 0, 0, 0], ["V", "4i", 0, 0, 0.3361], ["V", "4j", 0.5, 0, 0.166], ["Ru", "4h", 0, 0.2532, 0.5], ["Ru", "8l", 0, 0.2488, 0.169], ["Zn", "2d", 0.5, 0, 0.5]], "relaxed_in": "r²SCAN", "starting_structure": "a calculated one from the Alexandria database"}, "ground_state": {"method": "r²SCAN", "program": "dft", "energy_above_hull_meV_per_atom": 17, "magnetic_order": "ferromagnetic"}, "notes_on_the_results": {"notes": ["The gradients are for atoms at rest. Vzz is the tensor's principal value of largest size, in 10²¹ V/m², and η its asymmetry. C_Q is the size of eQVzz/h, for ⁵¹V, which has spin 7/2 and Q = −52 mb (Stone, IAEA, INDC(NDS)-0833, 2021). A site's number counts its element's sites in the structure's order. None is given as a value, since a gradient at V didn't settle.", "At V1, Vzz = +2.32 along b and η = 0.63, so ⁵¹V has C_Q = 2.92 MHz and its highest NQR line at 0.600 MHz.", "At V2, Vzz = +1.11 along a and η = 0.78, so ⁵¹V has C_Q = 1.39 MHz and its highest NQR line at 0.279 MHz.", "The gradient at V3 didn't settle, since its Vzz of about −0.10 changes by 0.06 on a coarser mesh of k-points.", "By Löwdin's projections, V1's d orbitals hold 3.81 electrons, and dxy + dx²−y² − (dxz + dyz)/2 − dz² is +0.13, with z along the axis of Vzz; V2's d orbitals hold 3.82 electrons, and dxy + dx²−y² − (dxz + dyz)/2 − dz² is +0.04, with z along the axis of Vzz. These counts move charge from anions to cations, so they compare only between sites with like neighbours, and to about 0.03 electron. A positive imbalance makes Vzz more positive, but uneven p orbitals, which aren't counted, often outweigh it.", "Vzz at other sites: Ru1 +2.13, Ru2 −1.16, Zn −0.40.", "At another element's site that isn't called unsure, a coarser mesh of k-points may change the gradient by up to a quarter, or by 0.04 × 10²¹ V/m² where it is small."]}, "run_times": {"this_property": ["r²SCAN single point with electric field gradients, 2 runs (12 atoms, spin-polarised): 39 s (540 k-points) and 68 s (1,125 k-points) on 16 vCPUs (AMD EPYC).", "r²SCAN single point (12 atoms, 576 k-points, spin-polarised): 62 s on 16 vCPUs (AMD EPYC).", "Together these used 45 vCPU-minutes."]}}